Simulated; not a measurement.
{"formula": "Al8SbAs7", "space_group": "F-43m", "property": "point defect", "of": {"defect": "Cr on Al's site", "site": ["Al", "16e", 0.13, 0.13, 0.13]}, "method": {"name": "r²SCAN supercell at one k-point, searched from several starting structures in PBEsol, corrected for its size, and set against HSE06's band edges, with the energies of the states that are stable or nearly so from a larger supercell of 128 atoms", "program": "VASP 6.6.1, with our DFT code for the band edges and the permittivity, and pydefect 0.10.1 for the correction", "known_error": "Twenty-nine levels of Ti to Cu, nearly all in tetrahedral semiconductors, were 0.2 eV from measured ones on average, but both in gaps of over 3.5 eV were 0.8 too high; formation energies were 0.5 eV off for Schottky and Frenkel pairs, nearly all in halides, and a like calculation of neutral oxygen vacancies was 0.8 eV off; those tests had no larger supercell."}, "notes": ["Where Cr has a partly filled d or f shell, its levels are less sure, since r²SCAN misplaces such a shell.", "Only the nearest neighbours are listed, so longer bonds may be left out. An element's sites are numbered in the order in which the structure lists them.", "The remaining notes are on the crystal's structure and ground state.", "The gap in r²SCAN is typically 20 to 30% too narrow, by our tests.", "With spin–orbit coupling a gap in r²SCAN is usually too narrow, so it needn't be nearer the real one than the gap without."], "caution": "Some of these results are doubtful; see the notes after them.", "structure": {"cell": {"a": 11.485}, "sites": [["Al", "16e", 0.13, 0.13, 0.13], ["Al", "16e", 0.6246, 0.6246, 0.6246], ["Sb", "4a", 0, 0, 0], ["As", "4b", 0.5, 0.5, 0.5], ["As", "24g", 0.5004, 0.25, 0.25]], "relaxed_in": "r²SCAN", "starting_structure": "an ordered model of a disordered alloy, made by putting other elements into a structure from the Materials Project or the Crystallography Open Database and relaxing it with the learned potential PET-OMat"}, "values": {"host_band_gap_eV": 1.65, "stable_charges": [1, 0, -1], "transition_levels": [{"charges": "+1/0", "above_valence_band_eV": 0.42, "below_conduction_band_eV": 1.23}, {"charges": "0/-1", "above_valence_band_eV": 1.22, "below_conduction_band_eV": 0.44}], "formation_energy_with_fermi_level_at_valence_band_top_eV": {"+1": 1.02, "0": 1.44, "-1": 2.66, "-2": 4.6}, "formation_energy_with_fermi_level_in_mid_gap_eV": 1.44, "growth_for_these_energies": {"favours_the_defect": "most", "chemical_potentials_from_elements_at_0_K_eV": {"Cr": -0.11, "Al": -0.35}, "in_equilibrium_with": ["the phases into which the crystal would decompose, in its place", "solid AlAs from the Materials Project", "solid CrSb from the Materials Project"]}, "unpaired_electrons": {"+1": 2, "0": 3, "-1": 4}, "capture_of_a_carrier": {"charge_before": -1, "captures": "hole", "zero_phonon_line_eV": 1.22, "relaxation_energy_eV": 0.14, "mean_phonon_energy_meV": 33, "huang_rhys_factor": 4.1, "classical_barrier_to_nonradiative_capture_eV": 2.15, "emission_peak_if_radiative_eV": 1.08, "emission_width_at_300_K_eV": 0.21}}, "ground_state": {"method": "r²SCAN", "program": "our DFT code", "energy_above_hull_meV_per_atom": 20, "magnetic_order": "none"}, "notes_on_the_results": {"notes": ["Charges from +3 to −3 were calculated, in a supercell of 64 atoms whose images lie 11.5 Å apart. There, at one mean-value k-point, away from Γ, VASP relaxed 74 defect structures with PBEsol, and then, with r²SCAN, the best at each charge that the defect held. A relaxation stops, often at its first step in the second functional, once it is predicted to gain under 4 meV more in the first or 8 meV in the second, and that gain is counted. One that runs out of steps may have up to 50 meV left. The size correction (after Kumagai and Oba) uses a static permittivity of 10.5. Each of two sites of Al had its own search through the charges. The numbers here are for the site Al1, on which the defect costs least in r²SCAN, to within 0.05 eV, at a charge of 0.", "Aligned by the mean electrostatic potential, HSE06's valence-band top lies 0.23 eV below r²SCAN's, and its conduction-band bottom 0.05 eV above r²SCAN's, whose gap is 1.37 eV with the supercell's settings. These values leave out spin–orbit coupling, which narrows the ground state's gap by 0.12 eV. Unless it is said below, a deep level stays put while those edges move, so its depth changes by that edge's shift.", "With r²SCAN, VASP also relaxed the states that are stable or nearly so in a larger supercell, of 128 atoms whose images lie 16.2 Å apart, and corrected them likewise. That changed their energies by +0.04 eV at +1, +0.11 eV at 0, +0.11 eV at −1 and +0.09 eV at −2. The results include those changes, while the structures, the relaxation that follows a capture and any other state's energy are the first cell's. Counting from the valence-band top, the first cell alone gave (+1/0) at 0.36 eV; (0/−1) at 1.21 eV. A still larger cell might move the formation energy by up to as much again, either way.", "At a charge of +1, with two unpaired electrons and 80% of the atoms' spin on one Cr, it has 3 As at 2.44 Å and 1 Sb at 2.58 Å, where Al had 3 As at 2.46 Å and 1 Sb at 2.59 Å. At a charge of 0, with three unpaired electrons and 86% of the atoms' spin on one Cr, it has 3 As at 2.46 Å and 1 Sb at 2.63 Å, where Al had 3 As at 2.46 Å and 1 Sb at 2.59 Å. At a charge of −1, with four unpaired electrons and 90% of the atoms' spin on one Cr, it has 3 As at 2.49 Å and 1 Sb at 2.64 Å, where Al had 3 As at 2.46 Å and 1 Sb at 2.59 Å.", "These energies put the crystal 20 meV per atom above its competing phases of other formulas, which is within the functional's error, so it is taken as level with them, which narrows the chemical potentials' range or fixes them.", "At a charge of −1 the defect can capture a hole from the valence-band top, which frees 1.22 eV. The atoms then move, by 1.9 amu^½ Å in mass-weighted distance, and give 0.14 eV to phonons, so the emission peaks at 1.08 eV. Of that relaxation, 0.03 eV is the correction for the cell's size, mostly for the ions' polarisation beyond it. The motion and its forces are only those within the cell. By the forces that set off that motion, the phonons' mean energy is 33 meV, and so the Huang–Rhys factor is 4.1. That makes the band 0.16 eV wide at half its height in the cold, and 0.21 eV at 300 K. The two states' parabolas cross 2.2 eV up, which is the classical barrier to capture without light. Any error in HSE06's gap passes into these energies. Stiff modes rule the phonons' mean energy, so the Huang–Rhys factor is a lower bound. This isn't the light of a transition within Cr's own d or f shells, which wasn't calculated. In our tests in GaN, this method's emission peaks were 0.15 to 0.9 eV too low.", "The levels on the other site are only for information, and are from r²SCAN's energies in the first supercell, counted from HSE06's valence-band top. On Al2 it costs 0.23 eV more in mid-gap, and has (+1/0) at 0.20 eV; (0/−1) at 0.99 eV.", "With the Fermi level at the valence-band top, the formation energy is 2.79 eV at a charge of +3 and 9.50 eV at −3. By these runs those charges are never stable, and in a larger cell the defect may not keep them."]}, "run_times": {"this_property": ["Our DFT code, r²SCAN single point (16 atoms, 3×3×3 k-mesh): 7 s on 4 vCPUs (AMD EPYC).", "Our DFT code, HSE06 single point (16 atoms, 4×4×4 k-mesh): 30 s on 16 vCPUs (AMD EPYC).", "Our DFT code, r²SCAN single point with band energies (16 atoms, 4×4×4 k-mesh, bands at 4 k-points): 11 s on 4 vCPUs (AMD EPYC).", "Our DFT code, r²SCAN DFPT Γ-point phonons, permittivity and Born charges with their ground state (16 atoms, 4×4×4 k-mesh, 4×4×4 k-mesh for the density and further k-points of its own for the field's response): 36 s on 16 vCPUs (AMD EPYC).", "pydefect, finite-size charge corrections, 81 runs: 2 to 4 s each on 4 vCPUs (Intel Xeon), summing to 2.9 min.", "Its runs, timed or not, include those on the perfect crystal, and any on an element, but not those behind its hull of competing phases."]}}